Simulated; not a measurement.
{"formula": "TlGdSe2", "space_group": "R-3m", "property": "vacancy", "of": {"defect": "Tl vacancy", "charge": 0}, "method": {"name": "r²SCAN+rVV10 supercell, relaxed in a fixed cell", "program": "dft", "known_error": "In 25 pure metals the vacancy's energy was 0.3 eV from the measured one on average and up to 1.1 eV off, and five vacancies other than O's in compounds with a gap were 0.2 to 1.1 eV too low; no alloy or metallic compound was checked, and of magnetic compounds only two oxides, whose O vacancies were 0.3 and 0.9 eV too high."}, "notes": ["It is in an antiferromagnetic supercell of 64 atoms that repeats every 11.1 Å.", "In the compound the chemical potential of Tl is at most its element's, and wherever it is lower, the vacancy costs less by as much.", "This functional tends to spread holes that may really be localised, with a distortion and a deep level, and no starting structure was made to localise a single one.", "Only the neutral defect was calculated, though in a crystal with a gap a charged one may cost less.", "The values leave out spin–orbit coupling.", "The remaining notes are on the crystal's structure and ground state.", "The gap in r²SCAN+rVV10 is typically 20 to 30% too narrow, by our tests.", "r²SCAN+rVV10 can choose the wrong magnetic order, or give one to a crystal that really has none."], "caution": "The crystal's structure or ground state is in some doubt; see the notes after the results.", "structure": {"cell": {"a": 4.182, "c": 23.038}, "sites": [["Tl", "3a", 0, 0, 0], ["Gd", "3b", 0, 0, 0.5], ["Se", "6c", 0, 0, 0.236]], "relaxed_in": "r²SCAN+rVV10", "starting_structure": "a calculated one from the Materials Project"}, "values": {"formation_energy_with_its_atom_put_in_its_element_eV": 1.09, "the_same_with_no_atom_moved_eV": 1.21, "element_as": "hcp Tl (space group P6_3/mmc)", "change_of_net_moment_muB": null}, "ground_state": {"method": "r²SCAN+rVV10", "program": "dft", "energy_above_hull_meV_per_atom": 0, "magnetic_order": "antiferromagnetic"}, "notes_on_the_results": {"notes": ["Relaxing moves the nearest atoms: 6 Se by 0.01 Å outwards.", "It has no net moment in this cell, where both spins share an odd number of electrons equally, though a lone vacancy would have at least one unpaired. The crystal's gap in r²SCAN+rVV10 is 1.46 eV, and the vacancy leaves 1.0 holes in the valence band or near it. Electrons or holes crowd the band of so small a cell, and an estimate of that, 0.34 eV, has been taken off the energy. Even so, the vacancy's energy can lie 0.5 eV from a lone one's.", "A learned potential (PET-OMat) gave DFT its first guess, and found no other low minimum by pushing the atoms around this vacancy.", "The remaining notes are on the crystal's structure and ground state.", "In rougher runs, whose k-points may differ, another magnetic order lies only 0.5 meV per Gd above the one that is given, and has a gap in r²SCAN+rVV10 that is about 0.5 eV wider."]}, "run_times": {"this_property": ["The learned potential PET-OMat, relaxations of a supercell with a vacancy (63 atoms, 1 defect position): 31 s on 16 vCPUs (Intel Xeon).", "r²SCAN+rVV10 relaxation in a fixed cell, 2 runs (4 k-points, spin-polarised, 4 steps): 60 s (63 atoms) and 64 s (64 atoms) on 16 vCPUs (AMD EPYC).", "r²SCAN+rVV10 single point, 4 runs (spin-polarised): from 11 s (8 atoms, 96 k-points) to 94 s (63 atoms, 12 k-points) on 16 vCPUs, summing to 3.1 min.", "r²SCAN+rVV10 single point (8 atoms, 32 k-points, spin-polarised): 18 s on 4 vCPUs (Intel Xeon).", "Together these used 92 vCPU-minutes.", "Its runs, timed or not, include those on the perfect crystal, but not any shared ones behind its element's energy."]}}